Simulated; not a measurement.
{"formula": "AuIr(SO4)2", "space_group": "C2/m", "property": "band gap", "method": {"name": "HSE06, without phonons or spin–orbit coupling, but for the values that name the coupling", "program": "dft", "known_error": "We have no test on such crystals, and in our tests on nine compounds of Pd, Pt or Ir without moments, none an oxide, fluoride or chloride, HSE06 missed the measured gap by 0.3 eV on average, either way."}, "notes": ["If this gap lies between the filled and the empty d levels of Ir, excitations within that shell can absorb light far below it.", "The change that spin–orbit coupling makes to the gap is from HSE06 made self-consistent with it.", "Coordinates of k are in the reciprocal axes of the conventional cell."], "values": {"band_gap_eV": 3.22, "gap_type": "direct", "valence_top_at": "zone-boundary point k = (0.5, 0.5, 0)", "conduction_bottom_at": "zone-boundary point k = (0.5, 0.5, 0)", "least_direct_gap_eV": 3.22, "band_gap_with_spin_orbit_eV": 3.19, "least_direct_gap_with_spin_orbit_eV": 3.19}, "structure": {"cell": {"a": 8.089, "b": 5.212, "c": 8.106, "beta": 98.7}, "sites": [["Au", "2a", 0, 0, 0], ["Ir", "2c", 0, 0, 0.5], ["S", "4i", 0.3318, 0, 0.3065], ["O", "4i", 0.2337, 0, 0.14], ["O", "4i", 0.2393, 0, 0.45], ["O", "8j", 0.0581, 0.2684, 0.6836]], "relaxed_in": "r²SCAN", "starting_structure": "a calculated one from the Alexandria database"}, "ground_state": {"method": "r²SCAN", "program": "dft", "energy_above_hull_meV_per_atom": 68, "band_gap_eV": 1.8, "band_gap_with_spin_orbit_eV": 1.78, "magnetic_order": "none"}, "run_times": {"this_property": ["HSE06 single point with band energies, 2 runs (12 atoms): 16 s (64 k-points, bands at 4 k-points) and 22 s (24 k-points, bands at 2 k-points) on 16 vCPUs (AMD EPYC).", "HSE06+SOC single point with band energies (12 atoms, 24 k-points, bands at 2 k-points): 51 s on 16 vCPUs (AMD EPYC).", "Together these used 24 vCPU-minutes."]}}